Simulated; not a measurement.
{"fragment": "cyclo[C(CH2CH3)CH2CH2CHCH]", "formula": "C7H11", "face": "CsCl-type RuSi(110)", "about": "Part of a network of reactions for the thermal atomic layer deposition of RuSi on itself. The slab was cut from the crystal at rev-vdW-DF2's lattice (a = 2.931 Å), and is 6.3 Å thick, with its lowest 50% of atoms held and Ru and Si outermost. In rev-vdW-DF2 it had the lowest surface energy of 8 endings of 5 low-index faces that aren't polar, each in its smallest cell, at chemical potentials midway between those of the film's equilibria with its two neighbouring solids. In rev-vdW-DF2's tests of this slab with Cl, CO and an adatom, a finer k-mesh than the energies' moved an energy of adsorption by up to 0.03 eV (1.5%), a wider cell (where the site was the same) by 0.02 eV (1.1%), and more held layers by 0.04 eV (2.2%), where the percentages are of those energies' mean size. The film is taken to be this form of the crystal, though it may grow in another, or be amorphous.", "method": "Plane-wave PAW DFT. rev-vdW-DF2 made the structures and vibrations, from starts that learned potentials proposed, and r²SCAN+rVV10, optB88-vdW and RPBE are single points on those structures. optB88-vdW is close kin to rev-vdW-DF2, so their agreement shows little, and RPBE has no dispersion, so it binds large fragments too weakly. A star marks what is adsorbed. Each fragment is alone in its cell on a clean face, where a film that grows is crowded and rough. Energies are electronic, with no zero-point energy unless they say so. The slab is Ru32Si32, with its lowest 32 atoms held, in a cell of 0.97 nm² by 25 Å, with a dipole correction. Its k-mesh is 2×2 shifted for structures and 3×3 for energies, which are extrapolated from a Gaussian smearing of 0.2 eV. Each energy had a search for lower electronic states. rev-vdW-DF2's also tested for a magnet, and the other methods have spin only where it found one. Free molecules and solids were relaxed in rev-vdW-DF2 too, in cells and meshes of their own, and each method has one cutoff for them and the slab. Atoms count as bonded within 1.22 times the sum of their covalent radii plus 0.1 Å, and hollows of different stacking aren't told apart. Wavenumbers are with the slab held still, so by the reduced mass the stretch of a bond to one of its atoms is too low, by up to about half where that atom is much the lighter.", "search": "The learned potential PET-MAD relaxed 112 starts, which were made by docking it at random sites. It then tried 96 changes to the lowest. Another learned potential relaxed 144 more starts. DFT relaxed 5 of the proposed structures.", "known_errors": ["Against 9 binding energies of H, O and small molecules on Ru, Rh and Ir, derived from measurements, the mean absolute error was 0.33 eV (29% of the mean size) in rev-vdW-DF2, 0.49 (43%) in r²SCAN+rVV10, 0.33 (29%) in optB88-vdW and 0.29 (25%) in RPBE. In rev-vdW-DF2, all of them were too strong. RPBE's error is mostly that of NH₃ and two alkanes, which it binds too weakly or not at all. In rev-vdW-DF2, 7 differences between them of over 0.2 eV (0.61 on average) were 25% off, and 100% had the right sign. So rev-vdW-DF2 missed our pass mark (0.2 eV and 25%, with differences under 50% off and 85% right in sign). Trends between faces are barely tested. No measured case had a halogen, a precursor or a large ligand, or was on Mo or a compound.", "A random 75 early fragments were searched again, about three times as hard and from another seed. In rev-vdW-DF2 that found a state over 0.1 eV lower (3% of a mean formation energy) in 6 of them, by at most 0.8 eV. The larger ones among them had had about 50 to 65 starts on PET-MAD, where later ones have 112."], "first_starts_that_became_something_else_on_PET-MAD": {"cyclo[C(CH2CH3)CCH2CH2CH2]*": 1}, "formation_energy_eV": {"reaction": "7 CH4(g) → cyclo[C(CH2CH3)CH2CH2CHCH]* + 8.5 H2(g)", "rev-vdW-DF2": 5.45, "r²SCAN+rVV10": 6.21, "optB88-vdW": 5.49, "RPBE": 7.99, "range": "2.54 eV, 40% of their mean size (0.76 eV without RPBE)", "signs": "agree"}, "in_rev-vdW-DF2": {"bonded": "C to 1 Ru (×3)", "bonds_to_the_slab_Å": {"C8–Ru(s)": [2.34], "C9–Ru(s)": [2.38], "C11–Ru(s)": [2.22]}, "own_bonds_Å": {"C1–C5": 1.52, "C5–C8": 1.52, "C8–C9": 1.42, "C9–C11": 1.47, "C11–C13": 1.54, "C8–C16": 1.53, "C13–C16": 1.56}, "bader_charge_e": -0.24, "bader_charges_e": {"C1": 0.02, "C5": 0.07, "C8": -0.1, "C9": -0.13, "C11": -0.14, "C13": 0.02, "C16": 0.02}, "work_function_eV": {"clean": 5.14, "with_it": 4.17}, "d_band_centre_of_the_bonded_atoms_when_clean_eV": -1.33, "largest_move_of_a_slab_atom_Å": 0.22, "wavenumbers_cm-1": "68 89 95 134 168 188 221 222 273 331 388 409 522 611 692 744 781 809 851 895 919 945 970 977 1022 1040 1052 1113 1140 1191 1197 1214 1242 1261 1285 1313 1340 1370 1388 1410 1422 1430 1440 2725 2867 2902 2910 2926 2937 2942 2962 3003 3012 3020", "poses_and_their_eV_above_it_on_the_structures_mesh": [["C to 1 Ru (×3)", 0.0], ["C to 1 Ru (×3)", 0.03], ["C to 1 Ru (×3)", 0.12], ["C to 1 Ru", 0.23]], "structure_Å": "C1 0.00 0.00 3.07; H2 -0.74 -0.37 3.79; H3 -0.37 -0.32 2.06; H4 0.95 -0.53 3.23; C5 0.15 1.51 3.14; H6 -0.79 1.99 2.81; H7 0.28 1.79 4.20; C8 1.32 2.14 2.40; C9 1.26 3.52 2.08; H10 0.34 4.09 2.24; C11 2.57 4.19 2.13; H12 2.54 5.20 2.56; C13 3.49 3.20 2.87; H14 4.49 3.09 2.42; H15 3.66 3.59 3.89; C16 2.73 1.85 2.94; H17 2.64 1.51 3.98; H18 3.25 1.04 2.40; Ru(s) 1.10 2.24 0.07; Ru(s) 2.80 4.61 -0.04"}, "run_times": ["a search for a fragment's poses with the learned potential PET-MAD (82 atoms): 508 s on 16 vCPUs (AMD EPYC).", "relaxations with a learned potential, and not DFT (82 atoms): 29 s on one shared H100.", "rev-vdW-DF2 relaxation of a slab, 6 runs (64 to 82 atoms): 22 to 305 s each on 16 vCPUs (AMD EPYC, Intel Xeon).", "rev-vdW-DF2 single point on a slab, with a search for lower electronic states, 3 runs (64 to 82 atoms): 13 to 1,659 s each on 16 vCPUs (AMD EPYC, Intel Xeon).", "r²SCAN+rVV10 single point on a slab, with a search for lower electronic states, 2 runs (64 to 82 atoms): 79 to 113 s each on 16 vCPUs (AMD EPYC).", "optB88-vdW single point on a slab, with a search for lower electronic states, 2 runs (64 to 82 atoms): 22 to 58 s each on 16 vCPUs (AMD EPYC, Intel Xeon).", "RPBE single point on a slab, with a search for lower electronic states, 2 runs (64 to 82 atoms): 19 to 25 s each on 16 vCPUs (AMD EPYC).", "rev-vdW-DF2 force constants of an adsorbate by finite differences in the DFT code, 3 runs (82 atoms): 409 to 596 s each on 16 vCPUs (AMD EPYC, Intel Xeon)."]}